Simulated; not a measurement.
{"material": "amorphous Zr₉₁La₉ oxide", "family": "optical oxide films and glasses", "design": {"base": "Zr", "second": "La", "second_percent": 9, "third": null, "third_percent": 0, "fourth": null, "fourth_percent": 0}, "nominal_atomic_percent": {"La": 3.05, "O": 66.16, "Zr": 30.8}, "method": "One cell of this glass, which learned potentials quenched from the melt and DFT then relaxed. One cell's values scatter about the glass's. Springs kept the hot anions from pairing. So fast a quench leaves more disorder than a real glass has, and the composition may really crystallise or unmix. VASP then calculated the cells in r²SCAN+rVV10 at one k-point, without spin. A cell counts as relaxed if no force is over 0.15 eV/Å. A learned potential proposes how the ions follow a strain or a field, and directions in which it slides are pinned. That can leave one cell's modulus a fifth too high. The moduli are Voigt's averages, an upper bound. Neighbours are counted within 1.32 times the cation's usual distance to its three nearest anions, and their means are over the cations. The mean bond length averages each kind of bond's median. The formation energy is from the elements' crystals and molecules, whose runs had their own cutoff and k-meshes, with no correction. The electrons' responses are plain r²SCAN's. The spectrum is of independent electrons on a finer mesh, with the empty bands raised by HSE06's shift. Tauc's line is fitted where α is 30,000 to 200,000 per cm, and no gap is given where it ends well below the cells' lowest transitions. The index is at 633 nm, from ε∞ in a finite field, with that spectrum's dispersion.", "check_against_measurements": {"summary": "Against measurements on dense films and bulk glasses of oxides and oxynitrides, this method's mean error, and its root-mean-square error in a change, were: density 1% low and 5% (45 cases); Young's modulus 18% low and 21% (29 cases); index 1% high and 3% (34 cases); dielectric constant κ 3% low and 37% (76 cases); Tauc gap 13% low and 23% (31 cases, and 1 with no value). Over amorphous materials of all sorts, they were 1% high and 2% for 50 bond lengths, and 1% high and 13% for 53 coordination numbers. No formation energy or thermal conductivity was compared.", "properties": {"density": {"bar": "met", "least_change_taken_as_resolved": "12%"}, "Young's modulus": {"bar": "missed, with an error in a change of 21% (23% among films), against a bar of 11% and 64% for predicting no change", "least_change_taken_as_resolved": "26%"}, "refractive index": {"bar": "missed, with an error in a change of 4.1% among films, against a bar of 3.5% and 19% for predicting no change", "least_change_taken_as_resolved": "7%"}, "dielectric constant κ": {"bar": "missed, with an error in a change of 37% (45% among films), against a bar of 15% and 90% for predicting no change", "least_change_taken_as_resolved": "57%"}, "Tauc gap": {"bar": "missed, with an error in a change of 23%, against a bar of 9% and 39% for predicting no change", "least_change_taken_as_resolved": "26%"}, "mean bond length": {"bar": "missed, with an error in a change of 2.7% among films, against a bar of 2% and 22% for predicting no change", "least_change_taken_as_resolved": "4%"}, "mean coordination number": {"bar": "missed, with an error in a change of 13% (15% among films), against a bar of 10% and 69% for predicting no change", "least_change_taken_as_resolved": "17%"}}}, "known_limit": "In the comparison with measurements, five of nine films with much La or Zr had a calculated κ of 1.6 to 1.8 times the measured one, though two of LaLuO₃ had a third too little. So a rise in κ that comes from adding either may not be real.", "atoms_in_the_cell": {"La": 4, "O": 68, "Zr": 31}, "density_g_per_cm3": 5.707, "mean_coordination": 6.543, "mean_bond_length_angstrom": 2.174, "formation_energy_ev_per_atom": -3.681, "static_dielectric_constant": 25.861, "refractive_index": 2.195, "tauc_gap_ev": 4.959, "electronic_dielectric_constant": 4.652, "hse06_gap_between_levels_at_gamma_ev": 4.585, "failures": ["It gave no elastic constants. They came out unstable, which this method's noise can cause."], "structure_from_the_learned_potential": {"cubic_cell_side_angstrom": 10.919, "positions_angstrom": {"La": [[4.306, 6.041, 9.747], [0.269, 4.856, 6.947], [1.029, 8.131, 0.624], [4.535, 10.173, 9.784]], "O": [[6.876, 10.069, 0.507], [10.724, 2.114, 6.962], [9.235, 5.962, 7.826], [7.161, 6.157, 9.379], [5.122, 1.213, 5.417], [0.677, 3.947, 4.492], [6.365, 6.225, 3.524], [10.808, 1.89, 2.893], [9.359, 5.441, 10.805], [4.969, 8.093, 10.619], [7.456, 8.559, 2.882], [10.603, 2.343, 0.046], [1.203, 9.059, 6.488], [2.569, 7.05, 4.557], [5.956, 3.649, 4.005], [3.395, 2.543, 4.073], [4.541, 2.327, 7.923], [9.12, 4.037, 5.743], [4.171, 5.086, 5.144], [10.009, 10.137, 7.079], [9.119, 0.623, 4.793], [2.188, 0.845, 2.288], [10.285, 9.25, 3.973], [1.706, 9.157, 2.685], [2.02, 6.137, 10.808], [4.55, 9.834, 2.217], [0.248, 6.587, 5.493], [0.238, 4.229, 1.842], [0.896, 0.789, 4.887], [8.423, 2.741, 3.68], [8.855, 6.861, 4.256], [9.501, 8.245, 0.563], [0.555, 3.746, 9.003], [8.28, 8.956, 9.229], [5.938, 10.744, 8.016], [0.112, 10.494, 0.876], [2.84, 0.4, 7.302], [7.633, 2.957, 0.776], [8.493, 4.925, 2.352], [3.923, 8.694, 7.605], [3.481, 10.3, 4.656], [6.415, 3.433, 6.672], [6.364, 0.599, 3.199], [2.28, 9.327, 9.882], [2.448, 6.436, 7.694], [5.914, 3.912, 9.653], [8.756, 0.763, 1.452], [5.156, 4.663, 1.025], [5.172, 5.855, 7.64], [7.056, 6.036, 5.875], [8.279, 3.364, 8.696], [7.158, 6.778, 0.954], [4.323, 7.186, 2.332], [5.863, 1.388, 10.275], [8.785, 0.568, 9.388], [6.719, 10.056, 5.608], [2.532, 3.435, 6.703], [2.215, 2.925, 0.871], [8.323, 8.345, 6.413], [3.065, 3.908, 9.697], [4.825, 1.922, 1.679], [7.809, 1.221, 6.976], [4.962, 8.19, 5.206], [2.652, 4.875, 2.802], [0.871, 1.006, 9.01], [0.152, 7.644, 9.129], [0.014, 6.843, 2.386], [3.203, 1.234, 10.195]], "Zr": [[7.296, 4.895, 0.124], [9.44, 3.006, 1.782], [4.476, 2.886, 10.855], [1.78, 2.935, 2.92], [4.75, 5.121, 3.043], [7.292, 5.11, 7.609], [7.065, 7.896, 4.809], [0.398, 10.706, 3.108], [9.11, 7.048, 9.51], [3.405, 8.579, 3.53], [9.927, 2.203, 8.934], [0.878, 0.21, 6.792], [7.708, 4.723, 4.322], [10.214, 8.339, 5.671], [4.45, 3.189, 5.871], [8.898, 10.148, 0.044], [8.842, 7.005, 2.226], [1.846, 8.283, 8.213], [8.033, 10.114, 7.507], [5.868, 8.318, 1.484], [6.526, 2.077, 8.364], [1.377, 1.045, 0.191], [4.275, 0.799, 3.35], [1.08, 5.871, 3.72], [1.111, 4.415, 10.863], [4.701, 10.171, 6.333], [10.127, 2.357, 4.949], [2.552, 2.358, 8.349], [7.249, 1.219, 4.911], [3.97, 6.691, 6.314], [6.767, 1.095, 1.263]]}}, "structure_relaxed_by_dft": {"cubic_cell_side_angstrom": 10.917, "positions_angstrom": {"La": [[4.282, 6.051, 9.741], [0.261, 4.844, 6.948], [1.017, 8.15, 0.642], [4.55, 10.171, 9.775]], "O": [[6.869, 10.062, 0.51], [10.712, 2.114, 6.958], [9.233, 5.975, 7.819], [7.171, 6.16, 9.391], [5.147, 1.214, 5.391], [0.677, 3.925, 4.503], [6.371, 6.244, 3.519], [10.793, 1.894, 2.899], [9.379, 5.408, 10.799], [4.976, 8.092, 10.624], [7.464, 8.565, 2.893], [10.595, 2.342, 0.05], [1.208, 9.051, 6.504], [2.579, 7.037, 4.546], [5.925, 3.677, 3.967], [3.388, 2.536, 4.079], [4.534, 2.325, 7.902], [9.133, 4.051, 5.737], [4.172, 5.088, 5.156], [10.015, 10.142, 7.074], [9.188, 0.568, 4.724], [2.172, 0.845, 2.287], [10.302, 9.206, 3.992], [1.697, 9.165, 2.697], [1.994, 6.149, 10.814], [4.544, 9.83, 2.217], [0.274, 6.569, 5.491], [0.235, 4.228, 1.863], [0.922, 0.799, 4.887], [8.399, 2.721, 3.698], [8.862, 6.862, 4.282], [9.491, 8.236, 0.571], [0.561, 3.734, 9.0], [8.291, 8.954, 9.236], [5.951, 10.766, 7.996], [0.089, 10.494, 0.882], [2.863, 0.364, 7.299], [7.626, 2.963, 0.773], [8.496, 4.917, 2.375], [3.929, 8.7, 7.622], [3.476, 10.308, 4.657], [6.406, 3.455, 6.666], [6.356, 0.59, 3.162], [2.283, 9.354, 9.919], [2.457, 6.447, 7.708], [5.914, 3.922, 9.633], [8.744, 0.77, 1.449], [5.154, 4.673, 1.011], [5.182, 5.874, 7.642], [7.051, 6.043, 5.875], [8.28, 3.357, 8.667], [7.174, 6.777, 0.961], [4.316, 7.189, 2.327], [5.867, 1.399, 10.253], [8.759, 0.571, 9.378], [6.729, 10.037, 5.591], [2.52, 3.427, 6.692], [2.203, 2.923, 0.864], [8.321, 8.344, 6.437], [3.06, 3.918, 9.691], [4.81, 1.924, 1.665], [7.829, 1.223, 6.927], [4.951, 8.205, 5.213], [2.652, 4.857, 2.804], [0.872, 1.002, 8.989], [0.144, 7.676, 9.124], [0.012, 6.839, 2.389], [3.205, 1.238, 10.185]], "Zr": [[7.281, 4.895, 0.123], [9.425, 3.011, 1.796], [4.475, 2.891, 10.843], [1.777, 2.915, 2.918], [4.735, 5.144, 3.038], [7.28, 5.117, 7.613], [7.065, 7.895, 4.817], [0.363, 10.708, 3.139], [9.113, 7.043, 9.52], [3.399, 8.585, 3.534], [9.921, 2.2, 8.937], [0.886, 0.212, 6.79], [7.681, 4.711, 4.333], [10.216, 8.312, 5.698], [4.449, 3.182, 5.853], [8.898, 10.145, 0.049], [8.847, 7.004, 2.25], [1.855, 8.304, 8.24], [8.044, 10.109, 7.522], [5.874, 8.309, 1.489], [6.528, 2.076, 8.328], [1.379, 1.033, 0.19], [4.271, 0.802, 3.342], [1.076, 5.85, 3.718], [1.084, 4.422, 10.871], [4.682, 10.187, 6.333], [10.118, 2.37, 4.954], [2.55, 2.372, 8.346], [7.295, 1.094, 4.873], [3.963, 6.701, 6.315], [6.758, 1.103, 1.239]]}}, "run_times": ["melt and quench on the learned potential PET-MAD-S 1.6 (with VASP's single points, to correct its pressure), 6 runs (98 to 103 atoms): 3,134 to 9,835 s each on 4 vCPUs (AMD EPYC, Intel Xeon).", "r²SCAN+rVV10 relaxation in VASP, 6 runs (98 to 103 atoms): 296 to 1,235 s each on 16 vCPUs (AMD EPYC, Intel Xeon).", "r²SCAN response to a field in VASP, 4 runs (98 to 103 atoms): 1,962 to 3,588 s each on 16 vCPUs (AMD EPYC, Intel Xeon).", "r²SCAN+rVV10 force constants in VASP, 4 runs (98 to 103 atoms): 579 to 871 s each on 16 vCPUs (AMD EPYC).", "r²SCAN+rVV10 elastic constants in VASP, with no result: 964 s on 16 vCPUs (AMD EPYC).", "HSE06 levels in VASP, 4 runs (98 to 103 atoms): 255 to 598 s each on 16 vCPUs (AMD EPYC).", "r²SCAN optical spectrum in VASP, 4 runs (98 to 103 atoms): 699 to 2,166 s each on 16 vCPUs (AMD EPYC, Intel Xeon).", "r²SCAN+rVV10 elastic constants in VASP, 5 runs (98 to 100 atoms): 1,048 to 1,892 s each on 16 vCPUs (AMD EPYC)."]}